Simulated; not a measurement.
{"formula": "YbBO3", "space_group": "R-3c", "property": "refractive index and optical absorption", "method": {"name": "r²SCAN by independent particles, moved to HSE06's gap, without excitons, local fields, phonons or spin–orbit coupling", "program": "dft", "known_error": "We have no test on compounds of ytterbium, and in our tests on 54 other crystals with direct gaps over 1.2 eV, it missed the refractive index measured below the gap by 3% on average."}, "notes": ["Spin–orbit coupling, which is left out, splits a partly filled f shell, and may change the gap and this spectrum markedly.", "The onsets share the error of HSE06's gap. We have no test on such magnets, and in our tests on 44 magnetic insulators of 3d metals HSE06 missed the measured gap by 0.7 eV on average.", "The remaining notes are on the crystal's structure and ground state.", "The measured crystal that matches it was made under high pressure, and may be only metastable at normal pressure.", "A real form can lie above another if it is made at high pressure or temperature. DFT can also misrank two forms, as r²SCAN puts rutile above anatase, and hcp Co above bcc.", "r²SCAN binds trivalent Yb too weakly, by about 0.6 eV for each Yb atom beyond its usual error, and divalent YbCl₂ by 0.4, in our tests against measurement. It also puts Yb's filled 4f levels too high, which narrows the gap of a compound of divalent Yb or closes it.", "Beside the open 4f shell of trivalent Ce, Eu or Yb, the gap in r²SCAN usually opens at the 4f levels, and was 4 to 8 times too narrow in our tests on five oxides.", "r²SCAN can choose the wrong magnetic order, or give one to a crystal that really has none."], "caution": "Some of these results are doubtful; see the notes after them.", "structure": {"cell": {"a": 4.923, "c": 16.308}, "sites": [["Yb", "6b", 0, 0, 0], ["B", "6a", 0, 0, 0.25], ["O", "18e", 0.2798, 0, 0.25]], "relaxed_in": "r²SCAN", "starting_structure": "a calculated one from the Materials Project"}, "values": {"refractive_index_at_long_wavelengths": 1.73, "electronic_permittivity": 2.99, "refractive_index_at_589_nm": 1.75, "refractive_index_at_589_nm_by_polarisation": {"across c": 1.77, "along c": 1.71}, "birefringence_at_long_wavelengths": 0.072, "birefringence_at_589_nm": 0.078, "abbe_number": 52, "onset_of_direct_absorption_at_1_per_μm_eV": 4.53, "onset_above_band_gap_eV": 0.01, "onset_of_direct_absorption_at_10_per_μm_eV": 4.69, "direct_absorption_at_589_nm_per_μm": 0, "efficiency_of_an_ideal_solar_cell_0.5_μm_thick_by_direct_absorption_percent": 0.0}, "measured": ["Measured on YbBO3 (phase not stated): refractive index 1.822 (at 589 nm, greatest principal value).", "Measured on YbBO3 (phase not stated): refractive index 1.812 (at 589 nm, middle principal value)."], "ground_state": {"method": "r²SCAN", "program": "dft", "energy_above_hull_meV_per_atom": 35, "magnetic_order": "antiferromagnetic", "kind_of_order_is_decided_in_this_method": false}, "notes_on_the_results": {"notes": ["The shift to HSE06's gap, of 3.71 eV, is probably set by d or f levels. It would then be false for the other transitions, and this spectrum far from the real one.", "Every transition is moved up by 3.71 eV, which makes the least direct gap 4.53 eV, as in HSE06. That is also its band gap, to within 0.02 eV.", "The transition across r²SCAN's least direct gap is forbidden or nearly so: its Kane energy 2|p|²/m is under 0.01 eV. No transition at that point up to 3.0 eV higher has a mean Kane energy of 1 eV.", "The polarisations' onsets lie close together: their spread, from where one reaches 1 per μm to where all do, is 0.01 eV.", "Up to 12 eV, the mean ε₂, smoothed by 0.1 eV, has peaks of 1.4 at 5.3 eV and 0.37 at 7.4 eV.", "The shift exceeds the gap that it corrects, so the strength of the absorption near the edge is uncertain. Where that absorption is strong, the index is uncertain too, even at long wavelengths. In a magnet one shift for all transitions is crude, and those within an ion's own shell, which colour many such crystals, are missing. Its magnetic order, with its orbitals, has less symmetry than the given structure, and so adds to any difference between polarisations. Domains, or warmth, would average that part out. r²SCAN misplaces the f levels of Yb, so the transitions from or to them are unreliable.", "The order of its spins splits polarisations that the given structure makes alike, so the spread of the onsets is unsure, and the birefringence may owe something to that order.", "The remaining notes are on the crystal's structure and ground state.", "The crystal lies 35 meV per atom above another structure of this formula, one built by analogy with a form of ErBO₃, in space group C2/c.", "The magnetic order is undecided, since the lowest states are too close to rank with confidence.", "The gap depends on the order: in r²SCAN and on the same k-points, another state, with a net moment of 1.0 μB per formula unit, has a gap that is 0.16 eV narrower.", "In its magnetic order, a distortion strains the crystal by up to 1.0% and shifts atoms by up to 0.02 Å, which is averaged out in the structure that is given."]}, "run_times": {"this_property": ["HSE06 single point with band energies (20 atoms, 36 k-points, bands at 4 k-points, spin-polarised): 14 min on 16 vCPUs (AMD EPYC).", "r²SCAN single point with independent-particle optics, 2 runs (20 atoms, 216 k-points, spin-polarised): 6.0 min (1 k-point for the optics, 46 empty bands) and 21 min (73 empty bands, k·p interpolation between the k-points) on 16 vCPUs (AMD EPYC).", "Together these used 11 vCPU-hours."]}}